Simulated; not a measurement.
{"formula": "Ca3Ni4Al4", "space_group": "I-43m", "property": "electric field gradients and quadrupole couplings", "method": {"name": "r²SCAN", "program": "our DFT code", "known_error": "In our tests on 74 crystals, 83 quadrupole couplings of various elements lay typically 10% from the measured ones, and within 25% four times in five, though small ones can be far off."}, "notes": ["The gradients are for atoms at rest. Vzz is the tensor's principal value of largest size. A coupling is the size of eQVzz/h, for the isotope's tabulated quadrupole moment Q (Stone, IAEA, INDC(NDS)-0833, 2021).", "The gradient at Ni is less sure than the known error says. In our repeats of gradients over 0.3 × 10²¹ V/m² that passed our other checks, our DFT code's and VASP's sizes differed by over a quarter at 17 of 48 sites of Ni and 12 of 44 of Ir, against 4% of all others."], "caution": "Some of these results are doubtful; see the notes after them.", "values": {"sites": {"Ca": {"Vzz_1e21_V_per_m2": -5.69, "asymmetry": 0.0, "isotope": "43Ca", "quadrupole_coupling_size_MHz": 5.62, "highest_NQR_line_MHz": 1.2}, "Ni": {"Vzz_1e21_V_per_m2": -0.11, "asymmetry": 0.0, "isotope": "61Ni", "quadrupole_coupling_size_MHz": 0.435, "highest_NQR_line_MHz": 0.218}, "Al": {"Vzz_1e21_V_per_m2": -3.32, "asymmetry": 0.0, "Vzz_axis": "along ⟨111⟩ (towards a neighbouring Ni)", "isotope": "27Al", "quadrupole_coupling_size_MHz": 11.8, "highest_NQR_line_MHz": 3.53}}}, "structure": {"cell": {"a": 7.368}, "sites": [["Ca", "6b", 0, 0.5, 0.5], ["Ni", "8c", 0.1227, 0.1227, 0.1227], ["Al", "8c", 0.3062, 0.3062, 0.3062]], "relaxed_in": "r²SCAN", "starting_structure": "a calculated one from the Alexandria database"}, "ground_state": {"method": "r²SCAN", "program": "our DFT code", "energy_above_hull_meV_per_atom": 66, "magnetic_order": "none"}, "notes_on_the_results": {"notes": ["Among the atoms of Al, Vzz lies along 4 different directions.", "By Löwdin's projections, Al's p orbital along the axis of Vzz holds 0.88 electrons, and the two across it 0.80 each on average. These counts move charge from anions to cations, so they compare only between sites with like neighbours, and to about 0.03 electron. In our tests an imbalance of under 0.2 electron followed the gradient poorly.", "At Ca and Ni, a coarser mesh of k-points may change the gradient by up to a quarter, or by 0.04 × 10²¹ V/m² where it is small."]}, "run_times": {"this_property": ["Our DFT code, r²SCAN single point with electric field gradients, 2 runs (11 atoms): 14 s (8×8×8 k-mesh) and 21 s (10×10×10 k-mesh) on 4 vCPUs (AMD EPYC).", "Our DFT code, r²SCAN single point (11 atoms, 8×8×8 k-mesh): 18 s on 4 vCPUs (AMD EPYC).", "Together these used 3.5 vCPU-minutes."]}}